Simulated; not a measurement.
{"series": "Ions by the loss of OH from SiF₄₋ₙ(OH)ₙ, in the gas", "what_changes": "the number of F ligands that OH replaces, n", "about": "These values are gathered from the members' own records, and the series may have further members that aren't given here. A pair of members is compared in the methods that have both. The methods disagree on it if two put it in opposite orders, each by more than any stated margin, and it's otherwise too close to tell if one is within that margin. Signs are counted likewise. A percentage is null where the mean size is within the margin. Agreement between methods doesn't show that they're right.", "quantities": [{"quantity": "the threshold at 0 K of dissociative attachment, with the electron on what is lost, in eV", "methods_and_checks": ["A threshold is the least energy that an electron has to bring for the parts at rest, with no barrier or resonance calculated, and a negative one means that the step gives out energy. Single points in PySCF, in a triple-zeta basis with diffuse functions (quadruple zeta for CCSD(T)), on ωB97X-D3(BJ) structures, with a shared spin–orbit shift and, unless the value is vertical, zero-point energy. A member may never have been made. Each ion has the lowest form that any start reached. Other isomers weren't searched for, and may lie lower. Thresholds of attachment aren't checked against measurements."], "members": [{"member": "e⁻ + SiF3(OH) → SiF3 + OH⁻", "ωB97M-V": 4.26, "PBE0-D3(BJ)": 4.12, "r²SCAN-D4": 4.09, "B2GP-PLYP-D3(BJ)": 4.15, "CCSD(T)": 4.22}, {"member": "e⁻ + SiF2(OH)2 → SiF2(OH) + OH⁻", "ωB97M-V": 4.24, "PBE0-D3(BJ)": 4.1, "r²SCAN-D4": 4.05, "B2GP-PLYP-D3(BJ)": 4.13, "CCSD(T)": 4.2}, {"member": "e⁻ + SiF(OH)3 → SiF(OH)2 + OH⁻", "ωB97M-V": 4.21, "PBE0-D3(BJ)": 4.06, "r²SCAN-D4": 4.01, "B2GP-PLYP-D3(BJ)": 4.09, "CCSD(T)": 4.16}, {"member": "e⁻ + Si(OH)4 → Si(OH)3 + OH⁻", "ωB97M-V": 4.2, "PBE0-D3(BJ)": 4.04, "r²SCAN-D4": 3.99, "B2GP-PLYP-D3(BJ)": 4.08, "CCSD(T)": 4.14}], "agreement": {"margin": 0.05, "all methods": {"on_each_member's_sign": {"agree": 4, "disagree": 0}, "on_each_pair's_order": {"agree": 1, "disagree": 0, "too_close_to_tell": 5}}, "PBE0-D3(BJ) against ωB97M-V": {"on_each_member's_sign": {"agree": 4, "disagree": 0}, "on_each_pair's_order": {"agree": 1, "disagree": 0, "too_close_to_tell": 5}, "mean_difference": -0.148, "mean_absolute_difference_as_percent_of_the_mean_size": 3.5, "mean_absolute_difference_in_changes_between_members_as_percent_of_their_mean_size": null}, "r²SCAN-D4 against ωB97M-V": {"on_each_member's_sign": {"agree": 4, "disagree": 0}, "on_each_pair's_order": {"agree": 1, "disagree": 0, "too_close_to_tell": 5}, "mean_difference": -0.193, "mean_absolute_difference_as_percent_of_the_mean_size": 4.6, "mean_absolute_difference_in_changes_between_members_as_percent_of_their_mean_size": null}, "B2GP-PLYP-D3(BJ) against ωB97M-V": {"on_each_member's_sign": {"agree": 4, "disagree": 0}, "on_each_pair's_order": {"agree": 1, "disagree": 0, "too_close_to_tell": 5}, "mean_difference": -0.115, "mean_absolute_difference_as_percent_of_the_mean_size": 2.7, "mean_absolute_difference_in_changes_between_members_as_percent_of_their_mean_size": null}, "CCSD(T) against ωB97M-V": {"on_each_member's_sign": {"agree": 4, "disagree": 0}, "on_each_pair's_order": {"agree": 1, "disagree": 0, "too_close_to_tell": 5}, "mean_difference": -0.0475, "mean_absolute_difference_as_percent_of_the_mean_size": 1.1, "mean_absolute_difference_in_changes_between_members_as_percent_of_their_mean_size": null}}}, {"quantity": "the threshold at 0 K of dissociative ionisation, in eV", "methods_and_checks": ["A threshold is the least energy that an electron has to bring for the parts at rest, with no barrier or resonance calculated, and a negative one means that the step gives out energy. Single points in PySCF, in a triple-zeta basis with diffuse functions (quadruple zeta for CCSD(T)), on ωB97X-D3(BJ) structures, with a shared spin–orbit shift and, unless the value is vertical, zero-point energy. A member may never have been made. Each ion has the lowest form that any start reached. Other isomers weren't searched for, and may lie lower. The check that follows covers only the members that are marked as within it. On 16 measured thresholds of dissociative ionisation (of halomethanes, three hydrides and three carbonyls), ωB97M-V is off by a mean of 0.25 eV (2.1%), which passes the limit of 3% that was set beforehand, as do its trends."], "members": [{"member": "e⁻ + SiF3(OH) → SiF3⁺ + OH + 2 e⁻", "ωB97M-V": 14.97, "PBE0-D3(BJ)": 14.94, "r²SCAN-D4": 14.94, "B2GP-PLYP-D3(BJ)": 14.99, "CCSD(T)": 15.08}, {"member": "e⁻ + SiF2(OH)2 → SiF2(OH)⁺ + OH + 2 e⁻", "ωB97M-V": 14.06, "PBE0-D3(BJ)": 14.02, "r²SCAN-D4": 14.03, "B2GP-PLYP-D3(BJ)": 14.07, "CCSD(T)": 14.18}, {"member": "e⁻ + SiF(OH)3 → SiF(OH)2⁺ + OH + 2 e⁻", "ωB97M-V": 13.23, "PBE0-D3(BJ)": 13.18, "r²SCAN-D4": 13.19, "B2GP-PLYP-D3(BJ)": 13.24, "CCSD(T)": 13.36}, {"member": "e⁻ + Si(OH)4 → Si(OH)3⁺ + OH + 2 e⁻", "ωB97M-V": 12.5, "PBE0-D3(BJ)": 12.43, "r²SCAN-D4": 12.46, "B2GP-PLYP-D3(BJ)": 12.5, "CCSD(T)": 12.63}], "agreement": {"margin": 0.05, "all methods": {"on_each_member's_sign": {"agree": 4, "disagree": 0}, "on_each_pair's_order": {"agree": 6, "disagree": 0}}, "PBE0-D3(BJ) against ωB97M-V": {"on_each_member's_sign": {"agree": 4, "disagree": 0}, "on_each_pair's_order": {"agree": 6, "disagree": 0}, "mean_difference": -0.0475, "mean_absolute_difference_as_percent_of_the_mean_size": 0.3, "mean_absolute_difference_in_changes_between_members_as_percent_of_their_mean_size": 1.6}, "r²SCAN-D4 against ωB97M-V": {"on_each_member's_sign": {"agree": 4, "disagree": 0}, "on_each_pair's_order": {"agree": 6, "disagree": 0}, "mean_difference": -0.035, "mean_absolute_difference_as_percent_of_the_mean_size": 0.3, "mean_absolute_difference_in_changes_between_members_as_percent_of_their_mean_size": 0.5}, "B2GP-PLYP-D3(BJ) against ωB97M-V": {"on_each_member's_sign": {"agree": 4, "disagree": 0}, "on_each_pair's_order": {"agree": 6, "disagree": 0}, "mean_difference": 0.01, "mean_absolute_difference_as_percent_of_the_mean_size": 0.1, "mean_absolute_difference_in_changes_between_members_as_percent_of_their_mean_size": 0.7}, "CCSD(T) against ωB97M-V": {"on_each_member's_sign": {"agree": 4, "disagree": 0}, "on_each_pair's_order": {"agree": 6, "disagree": 0}, "mean_difference": 0.122, "mean_absolute_difference_as_percent_of_the_mean_size": 0.9, "mean_absolute_difference_in_changes_between_members_as_percent_of_their_mean_size": 0.8}}}, {"quantity": "the threshold at 0 K of dissociative attachment, with the electron on what remains, in eV", "methods_and_checks": ["A threshold is the least energy that an electron has to bring for the parts at rest, with no barrier or resonance calculated, and a negative one means that the step gives out energy. Single points in PySCF, in a triple-zeta basis with diffuse functions (quadruple zeta for CCSD(T)), on ωB97X-D3(BJ) structures, with a shared spin–orbit shift and, unless the value is vertical, zero-point energy. A member may never have been made. Each ion has the lowest form that any start reached. Other isomers weren't searched for, and may lie lower. Thresholds of attachment aren't checked against measurements."], "members": [{"member": "e⁻ + SiF3(OH) → SiF3⁻ + OH", "ωB97M-V": 3.42, "PBE0-D3(BJ)": 3.41, "r²SCAN-D4": 3.54, "B2GP-PLYP-D3(BJ)": 3.58, "CCSD(T)": 3.62}, {"member": "e⁻ + SiF2(OH)2 → SiF2(OH)⁻ + OH", "ωB97M-V": 3.78, "PBE0-D3(BJ)": 3.77, "r²SCAN-D4": 3.88, "B2GP-PLYP-D3(BJ)": 3.92, "CCSD(T)": 3.95}, {"member": "e⁻ + SiF(OH)3 → SiF(OH)2⁻ + OH", "ωB97M-V": 4.14, "PBE0-D3(BJ)": 4.12, "r²SCAN-D4": 4.22, "B2GP-PLYP-D3(BJ)": 4.27, "CCSD(T)": 4.29}, {"member": "e⁻ + Si(OH)4 → Si(OH)3⁻ + OH", "ωB97M-V": 4.46, "PBE0-D3(BJ)": 4.42, "r²SCAN-D4": 4.51, "B2GP-PLYP-D3(BJ)": 4.57, "CCSD(T)": 4.57}], "agreement": {"margin": 0.05, "all methods": {"on_each_member's_sign": {"agree": 4, "disagree": 0}, "on_each_pair's_order": {"agree": 6, "disagree": 0}}, "PBE0-D3(BJ) against ωB97M-V": {"on_each_member's_sign": {"agree": 4, "disagree": 0}, "on_each_pair's_order": {"agree": 6, "disagree": 0}, "mean_difference": -0.02, "mean_absolute_difference_as_percent_of_the_mean_size": 0.5, "mean_absolute_difference_in_changes_between_members_as_percent_of_their_mean_size": 2.9}, "r²SCAN-D4 against ωB97M-V": {"on_each_member's_sign": {"agree": 4, "disagree": 0}, "on_each_pair's_order": {"agree": 6, "disagree": 0}, "mean_difference": 0.0875, "mean_absolute_difference_as_percent_of_the_mean_size": 2.2, "mean_absolute_difference_in_changes_between_members_as_percent_of_their_mean_size": 6.6}, "B2GP-PLYP-D3(BJ) against ωB97M-V": {"on_each_member's_sign": {"agree": 4, "disagree": 0}, "on_each_pair's_order": {"agree": 6, "disagree": 0}, "mean_difference": 0.135, "mean_absolute_difference_as_percent_of_the_mean_size": 3.4, "mean_absolute_difference_in_changes_between_members_as_percent_of_their_mean_size": 4.6}, "CCSD(T) against ωB97M-V": {"on_each_member's_sign": {"agree": 4, "disagree": 0}, "on_each_pair's_order": {"agree": 6, "disagree": 0}, "mean_difference": 0.158, "mean_absolute_difference_as_percent_of_the_mean_size": 4.0, "mean_absolute_difference_in_changes_between_members_as_percent_of_their_mean_size": 8.3}}}]}